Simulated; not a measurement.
{"title": "A matched pair for the selective deposition of Ru: Ru(EtCp)₂, with aniline as the inhibitor, on Ru(0001) and on H-terminated SiC", "precursor": "Ru(EtCp)₂ [bis(ethylcyclopentadienyl)ruthenium]", "inhibitor": "aniline", "co-reactant": "H₂ [hydrogen]", "series": ["Selective deposition: Ru(EtCp)₂ [bis(ethylcyclopentadienyl)ruthenium], after aniline, on two surfaces. The first is bare Ru(0001), and the second is each member in turn"], "method": "Plane-wave PAW DFT, on periodic slabs. Learned potentials quenched any glass and proposed the poses and paths, and r²SCAN+rVV10 refined the lowest, so it gives the structures, bond lengths and charges. The other functionals' energies are single points on those structures, with hybrids only where the slab has a gap. A lower pose or path may exist, and only a few sorts of first reaction were searched. On a layer those were up to three sorts at what is left of the surface, and one attack on the inhibitor.", "known_errors": "Such calculations failed our test of whether they predict a measured selectivity. A kinetic rule, which we fixed beforehand, turned their energies into a call of growth on one surface, on the other, or with no selectivity. It was right for 22 of 50 published cases (44%), where always saying “no selectivity” is right for 25. Of the 25 selective cases it got 6 and had 3 backwards, and it called 9 of the other 25 selective. Where all the functionals agreed it was right for 19 of 38. On 24 further cases it got 11, as does that same guess. This tests the slabs, the energies and that rule together, and says nothing of any one energy's accuracy. The simpler comparisons of rates that are given here weren't tested themselves, and neither they nor the methods' agreement should be read as a forecast of whether or where a film grows. Each surface is one small, ideal patch, which is taken to stay as it is. A rate is that of the most reactive site that was found, however scarce, so a face with few such sites can seem as reactive as one with many. Steps, grain boundaries, dirt, later reactions, the precursor's decomposition in the gas and the growth of nuclei are left out, so a ratio of first steps' rates isn't a film's selectivity. This method's transition states missed our check against measurements: r²SCAN+rVV10 put 18 of 19, mostly of small molecules on silicon and metals, lower against the gas than experiments do, and was off by 0.38 eV on average (76% of their mean size, or 3.7 decades in a rate at 250 °C), and rev-vdW-DF2 by 0.30 eV (59%). A second check judged r²SCAN+rVV10's mean errors by pass marks that we fixed beforehand. Its measurements are mostly of small molecules, and its desorptions mostly of weakly bound ones, near 200 K. The 55 free-energy barriers to desorption from metals were 22% off, mostly too high, which passes, but is no better than guessing one value for all (rev-vdW-DF2 was 30% off, mostly too low, and misses). Without Au and Ag r²SCAN+rVV10's error is 32%, which would miss. The 31 on bare oxides and graphite were 18% off, which passes (rev-vdW-DF2 was 29% off, and misses). The 20 prefactors of desorption were 1.5 decades off, mostly too high, which only just passes, but is no better than guessing one value for all. The 16 free-energy barriers to a first reaction on metals were 26% off, mostly too low, which misses (rev-vdW-DF2 was 26% off, mostly too low, and misses). The 14 free-energy barriers to a layer's decomposition on metals were 51% off, mostly too high, which misses, and is no better than guessing one value for all (rev-vdW-DF2 was 50% off, and misses). The worst was four times too high, in a perfect layer that left its fragments no free site, and 3 more layers gave no value. The 10 chances that a precursor reacts at a collision were 4.2 decades off, too high in 8, which misses, and is no better than guessing one value for all (rev-vdW-DF2 was 4.0 decades off, too high in 8, and misses). About half of those references are our estimates from the dose that saturates a face, whereas the calculation is for its best site. The 12 chances that H₂ or CH₄ reacts at a collision with a metal were 1.6 decades off, too high in 12, which passes (rev-vdW-DF2 was 1.0 decades off, too high in 10, and passes). The 43 full layers' densities were 27% off, which misses. On metals the outcome was right for 42 of 43 molecules that react on heating, and 18 of 27 that leave whole, which misses. Another 5 of its slowest cases hadn't ended. No rate was checked for a precursor of Mo, Ru or Hf, on a native oxide, or for any precursor on a layer.", "definitions": "Energies are electronic ones, in eV, with no zero-point term. A binding energy, a top and a reaction energy count from the surface and the molecule apart, and are negative where they lie lower. A reaction's top is its highest saddle, or what stands in for one, and its products may lie higher still. Its barrier is that top above the whole molecule's bound state, as it's given. No barrier was searched between that state and the gas or a path's start, so the desorption barrier is taken as the binding's size. A reaction's values are those of the site where its path was followed, and its product may lie lower at another. A table of the fastest reaction's rates takes each method's own fastest at each temperature. But on a layer each reaction's way in from the gas was followed too, and gives the top where it's the harder step. A layer's loss counts from the intact layer, with any co-reactant apart. It's that of one of the better-held molecules, so a weaker one may go sooner, and the last ones later. A method that has no value for it is given r²SCAN+rVV10's in the fates. Those and the uptakes are a freshly dosed layer's, before any co-reactant. A star marks what is bound to the surface, and ·H a molecule or ligand that has taken up a hydrogen.", "rates": {"about": "Rates are by transition-state theory, from each named method's energies on r²SCAN+rVV10's structures, with a value for each temperature. The spread is the range of the methods' logarithms. rev-vdW-DF2 and optB88-vdW are close kin, so their agreement shows little. Gases are ideal, with their translation, rigid rotation, symmetry number and spin. Calculated vibrations are r²SCAN+rVV10's harmonic ones, of the whole molecule and of the surface's light atoms that it engages. A small imaginary one counts as real, and any under 50 cm⁻¹ is raised to that. Estimated vibrations come from a rule of ours, which turns a gas's rigid motions into soft vibrations and is fitted to calculated ones, so their prefactors are only typical ones. On 919 calculated states, most of them outside that fit, it misses the free energy's thermal part by 12% on average (about 13-fold in a rate at 280 °C), and by far more with bulky ligands, so it's shifted to match a like calculated state where there is one. For a bulky precursor that is bonded or reacting on an insulator's layer, that shift instead comes from fits of ours to how tightly its structure is held, made on about 4,000 calculated states. With each face left out in turn, they miss those states' thermal part by 5% on average (about threefold in a rate at 250 °C). They're less sure in the most crowded states, and at a top that is no saddle. On a conductor's layer the same fits are used, and are less sure, since they were made on insulators. They're corrected there by half of their mean miss on the clean face, for that precursor or else for others. Every site is taken to cover 0.2 nm², to match the calculated one, to ignore its neighbours and to trap each molecule that strikes it while it's empty. Desorption follows from that by detailed balance. “At once” marks a constant over kT/h, about 10¹³ s⁻¹, where this theory fails and no spread is given. A reaction's rate is how fast an unreacted site is converted for good, if that were its only reaction. A product can fall back until its by-product leaves, or until a further step uses it up, which is assumed to take a second. Only the time that a site spends unreacted is counted, so a rate can exceed that step's. A layer's group that leaves as a molecule counts as lost only once it's in the gas. An H atom that splits off an arriving molecule on a metal is assumed not to return. The rate includes the wait for a molecule, so it can't exceed the collisions, and methods that all reach that limit may still differ on the barrier. Tunnelling, other conformers and a weakly bound molecule's free gliding are left out, so the spread isn't the whole error. These are single steps on an ideal face, and not rates of growth.", "celsius": [150, 250, 350], "pressures_Pa": {"precursor": 10, "inhibitor": 100, "co-reactant": 100}}, "surfaces": {"Ru(0001)": {"is": "bare Ru(0001)", "work_function_eV": {"r²SCAN+rVV10": 5.15}}, "H-terminated SiC": {"is": "4H-SiC(0001), with one H on each top Si atom", "note": "It ends on a hexagonally stacked bilayer, which is one of this polytype's two sorts of terrace.", "slab's_band_edges_from_the_vacuum_eV": {"r²SCAN+rVV10": {"highest_filled": -6.14, "lowest_empty": -3.3}, "HSE06-D3(BJ)": {"highest_filled": -6.51, "lowest_empty": -3.08}}}}, "precursor_on_the_clean_surfaces": {"Ru(0001)": {"cell": "1.01 nm², 64 atoms before the gas, 3×3 k-points and 510 eV", "doubts": ["Some of these results are doubtful; see the notes after them."], "whole_molecule": {"held_by": "3 bonds between its Ru and the face's Ru and 5 bonds between its C and the face's Ru", "shortest_distances_Å": {"its Ru to the face's Ru": 2.56, "its C to the face's Ru": 2.14}, "its_most_stretched_bond": "Ru–C, by 114%", "bader_charge_of_the_bound_molecule_e": -0.38, "binding_energy_eV": {"r²SCAN+rVV10": -3.15, "rev-vdW-DF2": -2.7, "optB88-vdW": -2.62, "spread": "0.53 eV (17%)"}, "vibrations": "calculated", "desorption": {"log10_prefactor_per_second_at_250_C": 18.1, "log10_rate_constant_per_second": {"r²SCAN+rVV10": [-20.3, -13.0, -8.0], "rev-vdW-DF2": [-15.0, -8.6, -4.3], "optB88-vdW": [-14.0, -7.9, -3.7], "spread": [6.3, 5.1, 4.3]}}}, "fastest_reaction_by_r²SCAN+rVV10_at_250_C": {"equation": "Ru(EtCp)₂ → C₁₄H₁₇Ru* + H*, by C–H scission", "doubts": ["Its top is the highest structure on the lowest way through all that DFT's search calculated, and may be no true saddle.", "Some of these results are doubtful; see the notes after them."], "sort": "scission of one of its C–H bonds", "lengths_at_its_top_Å": {"C–H, parting": 1.44}, "bader_charge_of_the_gas's_atoms_at_its_end_e": -0.59, "barrier_eV": {"r²SCAN+rVV10": 0.21, "rev-vdW-DF2": 0.18, "optB88-vdW": 0.22, "spread": "0.04 eV (19%)"}, "reaction_energy_eV": {"r²SCAN+rVV10": -3.94, "rev-vdW-DF2": -3.44, "optB88-vdW": -3.31, "spread": "0.63 eV (16%)"}, "vibrations": "calculated", "log10_prefactor_per_second_at_250_C": 13.0, "notes_on_the_results": {"doubts": ["An approximate top stands in for its transition state, so its rate is rough.", "On its path the molecule comes near its periodic image, so the values include that contact."]}}, "log10_rate_of_the_fastest_reaction_per_site_per_second": {"r²SCAN+rVV10": [4.2, 4.1, 4.1], "rev-vdW-DF2": [4.2, 4.1, 4.1], "optB88-vdW": [4.2, 4.1, 4.1], "spread": [0.0, 0.0, 0.0]}, "other_reactions": [{"equation": "Ru(EtCp)₂ → Ru(EtCp)* + EtCp*", "no_result": "DFT followed it, but its top, its product or its rate was unsound, so its values are left out. As calculated it wasn't clearly faster than those that are given, though it might be."}], "notes_on_the_results": {"doubts": ["The bound molecule comes within 2.3 Å of its periodic image, so its energy includes that contact.", "The bound molecule has a bond far longer than in the gas (Ru–C, by 114%), so it's only loosely called whole. Its binding, and the barriers that count from it, are those of a molecule that has already opened or partly come apart."]}}, "H-terminated SiC": {"cell": "0.98 nm², 120 atoms before the gas, 1×1 k-points and 510 eV", "doubts": ["Some of these results are doubtful; see the notes after them."], "whole_molecule": {"held_by": "no bond or hydrogen bond, going by distances", "shortest_distances_Å": {"its H to the face's H": 2.26}, "bader_charge_of_the_bound_molecule_e": -0.02, "binding_energy_eV": {"r²SCAN+rVV10": -0.61, "rev-vdW-DF2": -0.63, "optB88-vdW": -0.88, "HSE06-D3(BJ)": -0.83, "ωB97M-V": -0.77, "spread": "0.27 eV (44%)"}, "vibrations": "calculated", "desorption": {"log10_prefactor_per_second_at_250_C": 16.8, "log10_rate_constant_per_second": {"r²SCAN+rVV10": [10.7, 11.9, 12.7], "rev-vdW-DF2": [10.5, 11.8, 12.6], "optB88-vdW": [7.5, 9.3, 10.5], "HSE06-D3(BJ)": [8.2, 9.8, 10.9], "ωB97M-V": [8.8, 10.4, 11.4], "spread": [3.2, 2.6, 2.2]}}}, "fastest_reaction_by_r²SCAN+rVV10_at_250_C": {"equation": "Si–H* + Ru(EtCp)₂ → Si–Ru(EtCp)* + EtCpH", "doubts": ["Some of these results are doubtful; see the notes after them."], "sort": "exchange of its EtCp with the face's Si–H", "lengths_at_its_top_Å": {"Si–H, parting": 3.46, "H–C, forming": 1.12, "Ru–Si, forming": 2.66}, "barrier_eV": {"r²SCAN+rVV10": 3.37, "rev-vdW-DF2": 3.28, "optB88-vdW": 3.22, "HSE06-D3(BJ)": 3.53, "spread": "0.31 eV (9%)"}, "reaction_energy_with_the_by_product_in_the_gas_eV": {"r²SCAN+rVV10": 1.59, "rev-vdW-DF2": 1.48, "optB88-vdW": 1.43, "HSE06-D3(BJ)": 1.34, "spread": "0.25 eV (16%)"}, "vibrations": "calculated", "log10_prefactor_per_second_at_250_C": 12.6, "notes_on_the_results": {"doubts": ["Another proposed path, which might be lower, came to nothing in DFT.", "One of its bonds parts where no saddle was located, so its saddle is that of another stage.", "Its saddle is very loose, or another motion's."]}}, "log10_rate_of_the_fastest_reaction_per_site_per_second": {"r²SCAN+rVV10": [-34.3, -27.8, -23.4], "rev-vdW-DF2": [-33.1, -26.8, -22.6], "optB88-vdW": [-29.3, -23.8, -20.0], "HSE06-D3(BJ)": [-33.6, -27.3, -22.9], "spread": [5.0, 4.0, 3.4]}, "notes_on_the_results": {"doubts": ["The bound molecule comes within 2.7 Å of its periodic image, so its energy includes that contact."]}}}, "inhibitor_on_the_clean_surfaces": {"Ru(0001)": {"cell": "1.01 nm², 64 atoms before the gas, 3×3 k-points and 510 eV", "whole_molecule": {"held_by": "3 bonds between its C and the face's Ru and 1 bond between its N and the face's Ru", "shortest_distances_Å": {"its C to the face's Ru": 2.15, "its N to the face's Ru": 2.21}, "its_most_stretched_bond": "C–C, by 4%", "bader_charge_of_the_bound_molecule_e": -0.29, "binding_energy_eV": {"r²SCAN+rVV10": -3.48, "rev-vdW-DF2": -3.03, "optB88-vdW": -2.75, "spread": "0.73 eV (21%)"}, "vibrations": "calculated", "desorption": {"log10_prefactor_per_second_at_250_C": 19.0, "log10_rate_constant_per_second": {"r²SCAN+rVV10": [-22.2, -14.3, -8.9], "rev-vdW-DF2": [-16.8, -10.0, -5.3], "optB88-vdW": [-13.5, -7.2, -3.0], "spread": [8.7, 7.1, 5.9]}}}, "fastest_reaction_by_r²SCAN+rVV10_at_250_C": {"equation": "aniline → NHPh* + H*, by N–H scission", "doubts": ["Some of these results are doubtful; see the notes after them."], "sort": "scission of its N–H bond", "lengths_at_its_top_Å": {"N–H, parting": 1.45}, "bader_charge_of_the_gas's_atoms_at_its_end_e": -1.01, "barrier_eV": {"r²SCAN+rVV10": 0.95, "rev-vdW-DF2": 0.91, "optB88-vdW": 0.94, "spread": "0.04 eV (4%)"}, "top_eV": {"r²SCAN+rVV10": -2.53, "rev-vdW-DF2": -2.12, "optB88-vdW": -1.8, "spread": "0.73 eV (29%)"}, "reaction_energy_eV": {"r²SCAN+rVV10": -3.47, "rev-vdW-DF2": -3.03, "optB88-vdW": -2.73, "spread": "0.74 eV (21%)"}, "vibrations": "calculated and estimated", "log10_prefactor_per_second_at_250_C": 13.3, "notes_on_the_results": {"doubts": ["By r²SCAN+rVV10 at 250 °C its H could return within a second, so its rate holds only if that H is carried off.", "Its reaction energy is that of a lower form of the product, to which no way was calculated."]}}, "log10_rate_of_the_fastest_reaction_per_site_per_second": {"r²SCAN+rVV10": [4.1, 5.3, 5.3], "rev-vdW-DF2": [4.6, 5.3, 5.3], "optB88-vdW": [4.2, 5.3, 5.3], "spread": [0.5, 0.0, 0.0]}, "other_reactions": [{"equation": "aniline → C₆H₆N* + H*, by C–H scission", "r²SCAN+rVV10": {"top_eV": -2.55, "reaction_energy_eV": -3.14}}]}, "H-terminated SiC": {"cell": "0.98 nm², 120 atoms before the gas, 1×1 k-points and 510 eV", "whole_molecule": {"held_by": "no bond or hydrogen bond, going by distances", "shortest_distances_Å": {"its C to the face's H": 2.81}, "bader_charge_of_the_bound_molecule_e": 0.01, "binding_energy_eV": {"r²SCAN+rVV10": -0.46, "rev-vdW-DF2": -0.43, "optB88-vdW": -0.57, "HSE06-D3(BJ)": -0.58, "ωB97M-V": -0.57, "spread": "0.15 eV (33%)"}, "vibrations": "calculated", "desorption": {"log10_prefactor_per_second_at_250_C": 16.4, "log10_rate_constant_per_second": {"r²SCAN+rVV10": [12.2, 13.0, "at once"], "rev-vdW-DF2": [12.6, "at once", "at once"], "optB88-vdW": [10.8, 11.9, 12.6], "HSE06-D3(BJ)": [10.7, 11.8, 12.5], "ωB97M-V": [10.9, 12.0, 12.7], "spread": [1.9, null, null]}}}, "fastest_reaction_by_r²SCAN+rVV10_at_250_C": {"equation": "Si–H* + aniline → Si–NHPh* + H₂", "sort": "coupling of its N–H with the face's Si–H, which frees H₂", "lengths_at_its_top_Å": {"Si–H, parting": 2.46, "N–H, parting": 1.15, "H–H, forming": 1.15, "N–Si, forming": 1.9}, "barrier_eV": {"r²SCAN+rVV10": 2.05, "rev-vdW-DF2": 2.02, "optB88-vdW": 2.15, "HSE06-D3(BJ)": 1.96, "ωB97M-V": 2.19, "spread": "0.23 eV (11%)"}, "top_eV": {"r²SCAN+rVV10": 1.59, "rev-vdW-DF2": 1.59, "optB88-vdW": 1.57, "HSE06-D3(BJ)": 1.38, "ωB97M-V": 1.62, "spread": "0.24 eV (15%)"}, "reaction_energy_with_the_by_product_in_the_gas_eV": {"r²SCAN+rVV10": -0.29, "rev-vdW-DF2": -0.27, "optB88-vdW": -0.39, "HSE06-D3(BJ)": -0.38, "ωB97M-V": -0.41, "spread": "0.14 eV (48%)"}, "desorption_barrier_of_the_by_product_eV": {"r²SCAN+rVV10": 0.05, "rev-vdW-DF2": 0.06, "optB88-vdW": 0.08, "HSE06-D3(BJ)": 0.07, "ωB97M-V": 0.06, "spread": "0.03 eV"}, "vibrations": "calculated", "log10_prefactor_per_second_at_250_C": 11.3}, "log10_rate_of_the_fastest_reaction_per_site_per_second": {"r²SCAN+rVV10": [-18.6, -15.1, -12.6], "rev-vdW-DF2": [-18.6, -15.1, -12.6], "optB88-vdW": [-18.4, -14.9, -12.5], "HSE06-D3(BJ)": [-16.1, -13.0, -10.9], "ωB97M-V": [-18.9, -15.3, -12.8], "spread": [2.8, 2.3, 1.9]}}}, "inhibitor_layers": {"Ru(0001)": {"form": "a layer of C₆H₆N from aniline, held by N–Ru and C–Ru bonds (aniline → C₆H₆N* + ½ H₂)", "molecules_in_the_cell": 3, "molecules_per_nm2": 1.9, "height_Å": 2.6, "bonds_to_the_face": {"N–Ru": {"for_each_molecule": 1.0, "mean_Å": 2.14}, "C–Ru": {"for_each_molecule": 4.7, "mean_Å": 2.28}}, "share_of_the_face_hidden_from_above": 0.74, "widest_opening_from_above_Å": 3.6, "widest_opening_with_one_missing_Å": 6.8, "energy_of_adding_the_first_eV": {"r²SCAN+rVV10": -2.85, "rev-vdW-DF2": -2.47, "optB88-vdW": -2.26, "spread": "0.59 eV (21%)"}, "loss_by_H₂": {"equation": "C₆H₆N* + H₂ → aniline + H*", "doubts": ["Some of these results are doubtful; see the notes after them."], "top_eV": {"rev-vdW-DF2": -0.07, "optB88-vdW": 0.04}, "note": "In r²SCAN+rVV10 its top is crossed far faster than this, and the rate is set by the escape of what leaves.", "reaction_energy_with_the_by_product_adsorbed_eV": {"rev-vdW-DF2": -0.86, "optB88-vdW": -0.77}, "reaction_energy_with_the_by_product_in_the_gas_eV": {"r²SCAN+rVV10": 1.84, "rev-vdW-DF2": 1.58, "optB88-vdW": 1.45, "spread": "0.39 eV (21%)"}, "vibrations": "calculated", "log10_rate_per_molecule_per_second": {"r²SCAN+rVV10": [-14.5, -9.3, -6.3], "rev-vdW-DF2": [-10.7, -6.8, -4.2], "optB88-vdW": [-9.2, -5.6, -3.2], "spread": [5.3, 3.7, 3.1]}, "notes_on_the_results": {"doubts": ["The layer is crowded, in that its weakest molecule gains 0.5 eV less than a lone one in r²SCAN+rVV10. Any one molecule's loss can relieve that, so a fast loss may only thin the layer."]}}}, "H-terminated SiC": {"no_layer": "No layer was built, since by r²SCAN+rVV10 the whole molecule leaves within a second even at 100 °C, and no reaction that was found would leave a lasting product within an hour at 1 kPa and up to 400 °C."}}, "precursor_on_a_full_layer": {"Ru(0001)": {"cell": "1.57 nm², with 139 atoms in the slab and its layer, 2×2 k-points and a cutoff of 510 eV", "not_searched": ["No further reaction was searched, since in the learned potential the precursor reacts freely with the face itself."], "whole_molecule": {"held_by": "no bond or hydrogen bond, going by distances", "shortest_distances_Å": {"its H to the face's Ru": 2.76}, "height_of_its_Ru_above_the_undisturbed_layer's_highest_heavy_atom_Å": 3.2, "bader_charge_of_the_bound_molecule_e": -0.05, "binding_energy_eV": {"r²SCAN+rVV10": -1.04, "rev-vdW-DF2": -0.87, "optB88-vdW": -1.16, "spread": "0.29 eV (28%)"}, "vibrations": "estimated", "desorption": {"log10_prefactor_per_second_at_250_C": 18.2, "log10_rate_constant_per_second": {"r²SCAN+rVV10": [7.2, 9.3, 10.8], "rev-vdW-DF2": [9.2, 11.0, 12.1], "optB88-vdW": [5.8, 8.2, 9.8], "spread": [3.4, 2.8, 2.3]}}}, "fastest_reaction_by_r²SCAN+rVV10_at_250_C": {"equation": "Ru(EtCp)₂ → C₁₄H₁₇Ru* + H*, by C–H scission", "doubts": ["Some of these results are doubtful; see the notes after them."], "sort": "scission of one of its C–H bonds", "lengths_at_its_top_Å": {"C–H, parting": 1.45}, "barrier_eV": {"r²SCAN+rVV10": 0.27, "rev-vdW-DF2": 0.42, "optB88-vdW": 0.59, "spread": "0.32 eV (119%)"}, "top_eV": {"r²SCAN+rVV10": -0.77, "rev-vdW-DF2": -0.44, "optB88-vdW": -0.57, "spread": "0.33 eV (43%)"}, "reaction_energy_eV": {"r²SCAN+rVV10": -1.58, "rev-vdW-DF2": -1.19, "optB88-vdW": -1.29, "spread": "0.39 eV (25%)"}, "vibrations": "estimated", "log10_prefactor_per_second_at_250_C": 12.8, "notes_on_the_results": {"doubts": ["By r²SCAN+rVV10 at 250 °C its H could return within a second, so its rate holds only if that H is carried off."]}}, "log10_rate_of_the_fastest_reaction_per_site_per_second": {"r²SCAN+rVV10": [4.2, 4.1, 4.1], "rev-vdW-DF2": [4.1, 3.7, 3.0], "optB88-vdW": [4.2, 4.1, 3.8], "spread": [0.1, 0.4, 1.1]}}}, "precursor_on_a_layer_with_one_molecule_missing": {"Ru(0001)": {"cell": "1.57 nm², with 126 atoms in the slab and its layer, 2×2 k-points and a cutoff of 510 eV", "not_searched": ["No further reaction was searched, since in the learned potential the precursor reacts freely with the face itself."], "whole_molecule": {"held_by": "bonding of its Ru to the face's Ru and bonding of its C to the face's Ru", "shortest_distances_Å": {"its C to the face's Ru": 2.17, "its Ru to the face's Ru": 2.52}, "height_of_its_Ru_above_the_undisturbed_layer's_highest_heavy_atom_Å": 0.0, "bader_charge_of_the_bound_molecule_e": -0.59, "binding_energy_eV": {"r²SCAN+rVV10": -1.99, "rev-vdW-DF2": -1.62, "optB88-vdW": -1.64, "spread": "0.37 eV (19%)"}, "vibrations": "estimated", "desorption": {"log10_prefactor_per_second_at_250_C": 19.0, "log10_rate_constant_per_second": {"r²SCAN+rVV10": [-4.4, 0.1, 3.1], "rev-vdW-DF2": [0.0, 3.7, 6.1], "optB88-vdW": [-0.2, 3.5, 6.0], "spread": [4.4, 3.6, 3.0]}}}, "fastest_reaction_by_r²SCAN+rVV10_at_250_C": {"equation": "Ru(EtCp)₂ → C₁₄H₁₇Ru* + H*, by C–H scission", "sort": "scission of one of its C–H bonds", "lengths_at_its_top_Å": {"C–H, parting": 1.45}, "barrier_eV": {"r²SCAN+rVV10": 0.37, "rev-vdW-DF2": 0.4, "optB88-vdW": 0.53, "spread": "0.16 eV (43%)"}, "top_eV": {"r²SCAN+rVV10": -1.63, "rev-vdW-DF2": -1.22, "optB88-vdW": -1.11, "spread": "0.52 eV (32%)"}, "reaction_energy_eV": {"r²SCAN+rVV10": -2.4, "rev-vdW-DF2": -1.94, "optB88-vdW": -1.83, "spread": "0.57 eV (24%)"}, "vibrations": "estimated", "log10_prefactor_per_second_at_250_C": 12.6}, "log10_rate_of_the_fastest_reaction_per_site_per_second": {"r²SCAN+rVV10": [4.2, 4.1, 4.1], "rev-vdW-DF2": [4.2, 4.1, 4.1], "optB88-vdW": [4.2, 4.1, 4.1], "spread": [0.0, 0.0, 0.0]}}}, "comparison": {"about": "These are calculated steps on ideal slabs, and no forecast of whether or where a film grows, even where the methods agree. A rule that we built on such steps called 22 of 50 published cases of selective deposition rightly (44%), where always saying “no selectivity” gets 25. What follows comes from the same states as the rates above. The precursor's uptake is how often an empty site gains it for at least a second. Where the bound molecule stays that long, every collision is assumed to count, less any that a calculated saddle before that state turns back. Otherwise it's the collisions times the chance of its likeliest reaction that leaves its central atom there. It has a range where a product can fall back or carry that atom off, or where the whole molecule, if it ignored its neighbours, would fill most sites but leaves within a second, as the further step that uses that state up takes a second or no time. Where r²SCAN+rVV10 has a by-product leave within that second, its calculated exit is the further step, and gives no range. By our own criterion the inhibitor stays where a lone molecule takes the layer's form within 100 s at 100 Pa, and then can't return to the gas within a second. A form that loses an H to a metal, or an acidic one to a bare metallic nitride's N or a metal's adsorbed O (whose hop to the metal is assumed), stays instead unless it's over 0.2 eV uphill in free energy, with that H adsorbed or gone as H₂ at 0.1 Pa, and always where we lack the H's energy. The layer is then taken to be complete, unless heat removes one of its molecules, or takes one over the top of a scission on a metal (other than a β hydrogen's), within a second, which may only thin it, and the precursor then has no rate. Nor has it where a form that wouldn't last crosses such a top, or loses one of two fragments other than H, sooner than it returns to the gas. Otherwise, where no form stays the surface is taken to be clean, though a few molecules may still break there, and where only another form does, whose layer wasn't calculated, the precursor has no rate. A layer is full by our own cut-off on what a further molecule gains, and a missing molecule's site is as it was before the inhibitor came. Further bonds, cross-links and reactions of a molecule's leftover ligands are left out, and only a few sorts of loss were searched. A form that has given off a by-product is assumed not to return, though on a hydroxylated oxide it might, by taking a neighbouring OH's proton.", "the_inhibitor's_fate": {"Ru(0001)": {"note": "These leave out its decomposition, which has no calculated rate.", "r²SCAN+rVV10": ["stays unless it decomposes", "stays unless it decomposes", "stays unless it decomposes"], "rev-vdW-DF2": ["stays unless it decomposes", "stays unless it decomposes", "stays unless it decomposes"], "optB88-vdW": ["stays unless it decomposes", "stays unless it decomposes", "stays unless it decomposes"]}, "H-terminated SiC": {"r²SCAN+rVV10": ["reacts too slowly to stay", "reacts too slowly to stay", "reacts too slowly to stay"], "rev-vdW-DF2": ["reacts too slowly to stay", "reacts too slowly to stay", "reacts too slowly to stay"], "optB88-vdW": ["reacts too slowly to stay", "reacts too slowly to stay", "reacts too slowly to stay"], "HSE06-D3(BJ)": ["reacts too slowly to stay", "reacts too slowly to stay", "reacts too slowly to stay"], "ωB97M-V": ["reacts too slowly to stay", "reacts too slowly to stay", "reacts too slowly to stay"]}}, "log10_of_the_precursor's_uptake_on_Ru(0001)_over_that_on_H-terminated SiC": {"without the inhibitor": {"r²SCAN+rVV10": [38.4, 31.9, 27.5], "rev-vdW-DF2": [37.3, 31.0, 26.7], "optB88-vdW": [33.5, 27.9, 24.1], "spread": [4.9, 4.0, 3.4]}}, "at_250_C": {"the inhibitor": "By r²SCAN+rVV10, on Ru(0001) the inhibitor stays unless it decomposes, and on H-terminated SiC it reacts too slowly to stay. On Ru(0001) one more molecule would still lower the free energy, by about 0.2 eV, so a real layer may be denser, and may block better. On Ru(0001) no rate is given for the layer's loss by heat. The film's own surface is like Ru(0001), so in this model further doses of the inhibitor would fare on the film as they do there.", "without the inhibitor": "By r²SCAN+rVV10, on Ru(0001) the precursor binds by 3.2 eV and stays, and is assumed to be taken up at every collision, which is an upper limit, as any barrier on its way in is left out. On Ru(0001) its bound state already has a bond far longer than in the gas, and so is partly reacted. On H-terminated SiC the precursor is taken up by reacting (Si–H* + Ru(EtCp)₂ → Si–Ru(EtCp)* + EtCpH), at under 10^-10 s⁻¹. On H-terminated SiC part of that reaction's way has no calculated top, so the rate may be too high. On H-terminated SiC that reaction may have an easier way than the one that is given, so the rate may be too low. Its calculated uptake is at least tenfold faster on Ru(0001) by all 3 methods."}}, "run_times": {"about": "Measured hours of all the calculations that this pair draws on, most of which other records share. A card is a GPU.", "programs": ["dft", "dft", "PET-MAD-S 1.6.0", "simple-dftd3 1.7"], "r²SCAN+rVV10": {"core_hours": 1553.92, "card_hours": 0.26}, "rev-vdW-DF2": {"core_hours": 143.34}, "optB88-vdW": {"core_hours": 146.59}, "HSE06-D3(BJ)": {"core_hours": 10.07}, "ωB97M-V": {"core_hours": 21.78, "card_hours": 0.01}, "searches, and other runs": {"core_hours": 388.48, "card_hours": 0.18}}}